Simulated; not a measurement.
{"property": "charge levels of a point defect", "host": "diamond", "formula": "C", "space_group": "Fd-3m", "defect": "Ge on a site of C", "symbol": "Ge_C", "method": "The defects' values and the gaps are calculated by DFT, and not measured. The main ones are the hybrid HSE06's, with r²SCAN's beside them where those were obtained. The program is the DFT code, a plane-wave PAW code, at 420 eV, with one mean-value k-point in each supercell. In every functional the cell is held at r²SCAN's lattice, and the host's sites and the distances between them are r²SCAN's. At each charge r²SCAN relaxed many starts in the small cell (sites, bonds made or broken, spins and random moves), and the best of those in the main cell. HSE06 then relaxed the best few at the charges that might be stable, with further starts where a carrier might settle on one atom. In the main cell the lowest states' energies add r²SCAN's change from that k-point to a 2×2×2 mesh. Charged cells have Kumagai and Oba's correction (Phys. Rev. B 89, 195205), by our own code, with the static permittivity. Band edges are the perfect crystal's in the same functional, a hybrid's from a coarse mesh plus r²SCAN's change to a fine one, and they aren't shifted to the measured gap. As a check of the size, r²SCAN's lowest structures were relaxed again in the large cell. There is no spin–orbit coupling, dispersion term or vibrational energy. Each run's spin is collinear and fixed. Open shells with no net spin were tried only on dangling bonds in a covalent crystal, or where some moments had turned over by themselves. Holes on separate anions were mostly tried only with parallel spins, so their net spin is undecided.", "known_error": "Against 60 measured levels of pairs, most of them in Si and none a deep one in an oxide, this method's HSE06 missed by 0.09 eV on average and by at most 0.42, so close levels or spins may be in the wrong order, and 14 of the 60 came out metastable or at or beyond a band's edge. Against 18 measured binding energies HSE06 missed by 0.21 eV on average and by at most 0.74, nearly always binding too strongly. Other functionals' values weren't checked against measurements. Levels in wide-gap oxides and nitrides are probably less sure, since they move with the share of exact exchange. The large cell moved about 95% of r²SCAN's levels and bindings by 0.09 eV or less, though it tends to move a layered host's further. Searching 61 defects again, with three times the random moves, found a lower state in HSE06 for 5 of them, by 0.2 to 0.5 eV, and at 7 of 183 stable charges.", "definitions": "Each charge has the lowest sites, shape and spin that were found for it, so a level may join states on unlike sites. Levels are thermodynamic. Stable charges, structures and unlabelled values are HSE06's. A level at or just beyond an edge is of a localised state, and may lie inside the real gap, above all where HSE06's is too narrow. Another functional's values are for the same charges, from its own valence band, and may lie outside its own gap. They're left out where no such state was obtained in it, or its lowest isn't counted. A state isn't counted if a carrier has over 30% of its weight spread on the far half of the atoms, so shallow, hydrogen-like levels are missing, and such a donor or acceptor shows as charged across the gap. Nor is one in which the host breaks down at an extreme charge, by joining its anions with more holes than the parts bring or by further atoms leaving their sites, though most that have a milder charge's shape do count, as do most pairs with v_O at +2. Such states weren't searched in full. A state's energy is its cell's less the perfect cell's, with its electrons exchanged at the valence band's top and no reservoir for its atoms. Its nearest atoms are in Å from its middle. An atom's moment is the spin in its share of the cell, which can be a neighbour's dangling bond's. A small v is a vacancy.", "notes_with_values_in_HSE06_unless_they_name_another_method": [], "band_gap_eV": {"HSE06": 5.3, "r2SCAN": 4.36}, "stable_charges_in_HSE06": [0], "charge_transition_levels": [], "states": [{"method": "HSE06, with r²SCAN's change to the finer mesh in its energy", "charge": 0, "stable_for_fermi_levels_eV": [0.0, 5.3], "net_spin_μB": 0, "structure": "One Ge lies on a 4-fold site of C, with 4 C at 1.77 Å.", "energy_eV": {"HSE06": -4038.178}, "of_which_Kumagai_Oba_correction_eV": 0, "nearest_atoms": ["Ge 0.00 0.00 0.00", "C 1.02 1.02 -1.02", "C -1.02 -1.02 -1.02", "C 1.02 -1.02 1.02", "C -1.02 1.02 1.02"]}], "search": {"charges_tried": [-2, -1, 0, 1, 2], "r2SCAN_relaxations_in_the_small_cell": 233, "r2SCAN_relaxations_in_the_main_cell": 5, "HSE06_relaxations": 1}, "host_crystal": {"lattice": "relaxed in r²SCAN", "primitive_cell_Å": ["0.0000 1.7800 -1.7800", "-1.7800 -1.7800 0.0000", "0.0000 1.7800 1.7800"], "atoms_Å": ["C -1.3350 0.4450 -1.3350", "C -0.4450 1.3350 1.3350"], "static_permittivity_in_r2SCAN_xx_yy_zz": [5.8, 5.8, 5.8], "supercells": {"small": {"atoms": 96, "nearest_image_Å": 8.7}, "main": {"atoms": 216, "nearest_image_Å": 10.7, "matrix": [[-3, 0, 3], [-3, 0, -3], [-3, -6, -3]], "k_point": [0.23, -0.23, -0.25]}, "large": {"atoms": 512, "nearest_image_Å": 14.2}}}, "run_times": ["search of many r²SCAN relaxations, four at a time, in the small cell, 5 runs (96 atoms): 260 to 454 s each on 16 vCPUs (AMD EPYC).", "r²SCAN relaxation, in the main cell, 6 runs: 29 to 69 s each on 8 vCPUs (AMD EPYC).", "HSE06 band edges, in the primitive cell (2 atoms): 8 s on 32 vCPUs (AMD EPYC).", "r²SCAN band edges, in the primitive cell, 2 runs (2 atoms): 6 to 27 s each on 32 vCPUs (AMD EPYC).", "HSE06 relaxation, in the main cell, 2 runs: 4 to 5 s each on one H100.", "r²SCAN single point, in the main cell on 2×2×2 k-points, 3 runs: 31 to 36 s each on 16 vCPUs (AMD EPYC).", "r²SCAN single point, in the main cell: 18 s on 8 vCPUs (AMD EPYC).", "r²SCAN relaxation, in the large cell: 44 s on 32 vCPUs (AMD EPYC).", "r²SCAN relaxation, in the large cell: 5 s on one H100."]}